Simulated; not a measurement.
{"formula": "Y2CoCu", "space_group": "P2_1/m", "property": "magnetic moments under pressure", "method": {"name": "r²SCAN, from cells of slightly less and more volume with the shape and atoms relaxed, at 0 K", "program": "dft", "known_error": "In our tests of r²SCAN on three strongly magnetic metals, the net moment's fall with pressure was within 12% of the measured one in two of them, but three times too small in YFe₂, and in 29 crystals whose d ln m/d ln V was 1 or more, another meta-GGA found no magnetic order in half, and typically differed by a factor of two in the rest."}, "notes": ["The remaining notes are on the crystal's structure and ground state.", "r²SCAN puts the magnetic metals Cr, Fe and Co too low in energy beside many of their compounds, so one that has been made can seem unstable, most of all where that element is among its competing phases.", "r²SCAN can give a metal moments that are too large, or that the real one lacks, and can choose the wrong order."], "caution": "The crystal's structure or ground state is in some doubt; see the notes after the results.", "structure": {"cell": {"a": 5.779, "b": 3.957, "c": 7.934, "beta": 110.8}, "sites": [["Y", "2e", 0.2149, 0.25, 0.4353], ["Y", "2e", 0.2199, 0.25, 0.9239], ["Co", "2e", 0.6269, 0.25, 0.2808], ["Cu", "2e", 0.6387, 0.25, 0.7844]], "relaxed_in": "r²SCAN", "starting_structure": "a calculated one from the Alexandria database"}, "values": {"log_moment_slope_with_log_volume": 2.22, "hydrostatic_bulk_modulus_GPa": 62.0}, "ground_state": {"method": "r²SCAN", "program": "dft", "energy_above_hull_meV_per_atom": 65, "magnetic_order": "antiferromagnetic"}, "notes_on_the_results": {"notes": ["With 2% less and more volume (steps of 0.02 in ln V), and the shape and atoms relaxed, in the same magnetic order, the pressure changes by +1.28 and −1.20 GPa, which is a bulk modulus of 62.0 GPa. Each 1% of volume changes a by 0.57%, b by 0.10% and c by 0.27%, and the angles too.", "The integral of the spin density's size, which is 0.59 μB per atom, changes by −4.77% when squeezed and by +4.11% when stretched, so d ln m/d ln V is 2.22.", "The remaining notes are on the crystal's structure and ground state.", "Another structure of this formula, one built by analogy in space group Fm-3m, lies 11 meV per atom below the crystal."]}, "run_times": {"this_property": ["r²SCAN relaxation in a fixed cell, 9 runs (8 atoms, 560 k-points, spin-polarised): from 1.8 min (2 steps) to 3.4 min (3 steps) on 16 vCPUs (Intel Xeon), summing to 22 min."]}}